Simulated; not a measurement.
{"formula": "La4Bi3", "space_group": "I-43d", "property": "magnetic ordering temperature, exchange couplings and magnons", "method": {"name": "r²SCAN linear response, with a classical Monte Carlo", "program": "The DFT code and UppASD 6.0.2"}, "notes": ["The spins are turned slightly, with all the electrons free to relax, and the energy is mapped on E = −Σ J e·e over pairs of unit vectors, so a positive J favours parallel spins.", "The Curie–Weiss temperature is much rougher than an ordering temperature, and can have the wrong sign where couplings compete.", "A coupling's neighbours are the number of such pairs that an atom of its first site has, on average.", "The values leave out spin–orbit coupling."], "caution": "Some of these results are doubtful; see the notes after them.", "structure": {"cell": {"a": 9.86}, "sites": [["La", "16c", 0.0707, 0.0707, 0.0707], ["Bi", "12a", 0.375, 0, 0.25]], "relaxed_in": "r²SCAN+rVV10", "starting_structure": "a calculated one from the Materials Project"}, "values": {"curie_temperature_K": 238, "mean_field_temperature_K": 429, "curie_weiss_temperature_K": 429, "model_keeps_the_order": true, "magnon_bandwidth_meV": 604, "mean_spins_with_what_they_induce_μB": {"La": 0.65}, "chief_couplings": [{"pair": "La–La", "distance_Å": 3.8, "neighbours": 3, "J_meV": 25.8}, {"pair": "La–La", "distance_Å": 4.27, "neighbours": 2, "J_meV": 6.1}, {"pair": "La–La", "distance_Å": 4.7, "neighbours": 6, "J_meV": 7.8}, {"pair": "La–La", "distance_Å": 6.22, "neighbours": 6, "J_meV": -0.5}, {"pair": "La–La", "distance_Å": 8.41, "neighbours": 6, "J_meV": -1.0}, {"pair": "La–La", "distance_Å": 8.54, "neighbours": 2, "J_meV": 1.1}, {"pair": "La–La", "distance_Å": 8.54, "neighbours": 6, "J_meV": -0.5}]}, "ground_state": {"method": "r²SCAN+rVV10", "program": "dft", "energy_above_hull_meV_per_atom": 16, "magnetic_order": "ferromagnetic"}, "notes_on_the_results": {"notes": ["No d or f shell in it has a moment of over 0.25 μB, so the model takes the atoms with the largest moments for its spins. Such moments needn't act as rigid spins, so its temperatures may be far off.", "In this calculation it is a metal. The moment on Bi (0.11 μB) counts as induced, and not as a spin. Induced moments are by Hirshfeld's partitioning.", "All of one atom's couplings add up to: La +111 meV. The model fades them out between 12 and 24 Å, and each sum is of the faded ones, though the chief couplings are given whole.", "In the model this order is stable against every small turn, so no spiral, canting or other order lies lower.", "Moments this small change their size as they turn, which the model leaves out, so the temperatures may be wrong by a factor of two or more.", "The magnons are from linear spin-wave theory without anisotropy, and the stiffness D of ħω = Dq² is 68 meV Å². That is an exchange stiffness A of 0.30 pJ/m. But the long waves depend too much on distant couplings for that to be given as a value. The higher magnons would be broadened by the electrons' spin flips. The model holds these small moments at a fixed size, so its magnons may be far off.", "The response is on a k-mesh of 216 points, with a smearing of 0.1 eV.", "A metal's distant couplings converge slowly. In our test on 142 metals of up to 16 atoms, by the force theorem, a k-mesh 1.5 times as fine, with the couplings faded out by 36 Å, changed the mean-field temperature by a median 1%. It changed those stiffnesses and magnon speeds that we would give as values by a median 3%, and one in ten by over 14%, and it reversed the order's stability against small turns in 9 of the metals.", "The remaining notes are on the crystal's structure and ground state.", "DFT often gives a metal weak moments that the real one lacks, so this one's may not be real."]}, "run_times": {"this_property": ["r²SCAN single point (14 atoms, 32 k-points, spin-polarised, light settings): 28 s on 4 vCPUs (AMD EPYC).", "r²SCAN single point with exchange couplings (14 atoms, 6×6×6 k-mesh, spin-polarised): 26 min on 16 vCPUs (Intel Xeon).", "UppASD, classical Heisenberg Monte Carlo temperature scan with the model's ground state and spin waves (8 spins and 3,808 couplings per cell, supercells of some thousands of spins): 6.2 min on 2 vCPUs (AMD EPYC).", "Together these used 7.2 vCPU-hours."]}}